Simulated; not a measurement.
{"formula": "AgInGeSe4", "space_group": "I-4", "property": "Seebeck coefficient against doping and temperature", "of": {"carriers": "holes"}, "method": {"name": "Boltzmann equation at a constant relaxation time, on r²SCAN's bands with spin–orbit coupling and without rVV10", "program": "The DFT code and BoltzTraP2 26.3.1", "known_error": "In our only tests with gaps over 1 eV in r²SCAN, on three oxides and TiCoSb, whose gaps reach 2.2 eV, it fell short of all 14 measured coefficients, typically by a third."}, "notes": ["BoltzTraP2 interpolated the bands from 295 k-points that symmetry leaves distinct, and misses further points near the edges by about 2 meV.", "Each mass is that of one parabolic band with as many holes and the same conductivity or Seebeck coefficient.", "The values without an axis are for grains of all orientations side by side.", "While one sign of carrier conducts, the coefficient depends on how the relaxation time changes with energy, and not on its length. The second set of values has scattering in proportion to the density of states, which in doped crystals missed measurements by more, nearly always falling short, and sometimes had the wrong sign.", "Doping only moves the Fermi level in the static crystal's bands, which is crude at 10²¹ per cm³. Phonon drag and polarons are left out, and whether the crystal can be so doped or so heated isn't calculated.", "The remaining notes are on the crystal's structure and ground state.", "r²SCAN+rVV10 puts Cu's and Ag's filled d levels too high, so such a compound's gap is typically 0.6 to 1.1 eV too narrow, and can close."], "caution": "Some of these results are doubtful; see the notes after them.", "structure": {"cell": {"a": 5.772, "c": 10.904}, "sites": [["Ag", "2a", 0, 0, 0], ["In", "2c", 0, 0.5, 0.25], ["Ge", "2b", 0, 0, 0.5], ["Se", "8g", 0.2012, 0.2572, 0.6324]], "relaxed_in": "r²SCAN+rVV10", "starting_structure": "a calculated one from the Materials Project"}, "values": {"net_doping_per_cm3": [1e+18, 1e+19, 1e+20, 1e+21], "seebeck_coefficient_microvolt_per_K": {"300 K": [573, 378, 203, 89], "600 K": [707, 509, 316, 148], "900 K": [764, 570, 374, 187]}, "seebeck_coefficient_with_scattering_by_density_of_states_microvolt_per_K": {"300 K": [470, 276, 109, 13], "600 K": [596, 399, 209, 58], "900 K": [445, 474, 282, 111]}, "seebeck_coefficient_by_axis_microvolt_per_K": {"a": {"300 K": [570, 375, 200, 89], "600 K": [705, 507, 315, 148], "900 K": [764, 570, 374, 188]}, "c": {"300 K": [579, 384, 208, 89], "600 K": [710, 512, 319, 149], "900 K": [764, 570, 373, 184]}}, "conductivity_over_relaxation_time_1e18_per_ohm_m_s": {"300 K": [0.03, 0.3, 2.9, 22], "600 K": [0.022, 0.22, 2.2, 18], "900 K": [0.017, 0.16, 1.6, 14]}, "conductivity_over_relaxation_time_by_axis_1e18_per_ohm_m_s": {"a": {"300 K": [0.031, 0.31, 2.9, 22], "600 K": [0.022, 0.22, 2.2, 18], "900 K": [0.016, 0.16, 1.6, 14]}, "c": {"300 K": [0.029, 0.29, 2.8, 23], "600 K": [0.023, 0.22, 2.2, 18], "900 K": [0.017, 0.17, 1.6, 14]}}, "undoped_seebeck_coefficient_microvolt_per_K": {"900 K": -551}, "undoped_seebeck_coefficient_with_scattering_by_density_of_states_microvolt_per_K": {"900 K": -682}, "undoped_seebeck_coefficient_by_axis_microvolt_per_K": {"a": {"900 K": -563}, "c": {"900 K": -521}}, "undoped_conductivity_over_relaxation_time_1e18_per_ohm_m_s": {"900 K": 0.0027}, "undoped_conductivity_over_relaxation_time_by_axis_1e18_per_ohm_m_s": {"a": {"900 K": 0.0029}, "c": {"900 K": 0.0024}}, "undoped_carriers_of_each_sign_per_cm3": {"900 K": 1.8e+16}, "fermi_level_below_the_valence_band_top_eV": {"300 K": [-0.1, -0.04, 0.03, 0.15], "600 K": [-0.28, -0.16, -0.04, 0.11], "900 K": [-0.5, -0.32, -0.14, 0.06]}, "conductivity_mass_in_electron_masses": {"300 K": [0.93, 0.94, 0.98, 1.3], "600 K": [1.3, 1.3, 1.3, 1.6], "900 K": [1.7, 1.7, 1.7, 2.0]}, "seebeck_mass_in_electron_masses": {"300 K": [1.9, 1.9, 2.1, 3.1], "600 K": [2.6, 2.6, 2.7, 3.0], "900 K": [2.8, 2.8, 2.8, 2.9]}, "highest_power_factor_over_relaxation_time_1e10_W_per_m_K2_s": {"300 K": 18, "600 K": 39, "900 K": 49}, "doping_at_that_power_factor_per_cm3": {"300 K": 8e+20, "600 K": 9e+20, "900 K": 1e+21}, "seebeck_coefficient_at_that_power_factor_microvolt_per_K": {"300 K": 97, "600 K": 158, "900 K": 187}, "with_a_coefficient_of_at_least_100_microvolt_per_K": {"highest_power_factor_over_relaxation_time_1e10_W_per_m_K2_s": {"300 K": 18}, "doping_at_that_power_factor_per_cm3": {"300 K": 7e+20}, "seebeck_coefficient_at_that_power_factor_microvolt_per_K": {"300 K": 101}}, "gap_of_these_bands_eV": 1.3}, "ground_state": {"method": "r²SCAN+rVV10", "program": "dft", "energy_above_hull_meV_per_atom": 0, "magnetic_order": "none"}, "notes_on_the_results": {"notes": ["The bands have a gap of 1.30 eV, against a gap of 1.38 eV without spin–orbit coupling.", "Within 0.3 eV of their top, the valence bands have maxima at Γ (one valley, shared by 2 bands) and at Γ (one valley, 0.29 eV lower).", "At 900 K and light doping, the undoped crystal's own electrons and holes shrink the second set's values, which then hang on the gap.", "The undoped values hang on the gap, and the coefficient above all on the assumption that electrons and holes have the same relaxation time. At 900 K they hold only for a perfect crystal, since a real one's defects can outnumber so few carriers. At 300 and 600 K the gap is too wide for the sums to give them.", "The highest power factor is sought among the dopings of 10¹⁷ to 10²¹ per cm³ that give the coefficient the carriers' own sign, and leave the Fermi level within 0.5 eV of the gap. At 900 K it is still rising at one of those limits. At 300 K its coefficient is under 100 μV/K in size, so the carriers' own conduction of heat would leave a poor thermoelectric."]}, "run_times": {"this_property": ["r²SCAN single point, 2 runs (7 atoms): 7 s (4×4×4 k-mesh) and 16 s (200 k-points) on 4 vCPUs (AMD EPYC).", "r²SCAN single point with band energies, 2 runs (7 atoms, 4×4×4 k-mesh): 11 s (bands at 18 k-points) and 15 s (bands at 62 k-points) on 4 vCPUs (AMD EPYC).", "r²SCAN+SOC single point with band energies, 4 runs (7 atoms, 4×4×4 k-mesh): from 12 s (bands at 34 k-points) to 40 s (bands at 147 k-points) on 16 vCPUs (AMD EPYC), summing to 89 s.", "BoltzTraP2, band interpolation and Boltzmann transport (7 atoms, 14 bands, 295 irreducible k-points): 17 s on 4 vCPUs (AMD EPYC).", "BoltzTraP2, band interpolation and search for valleys (7 atoms, 14 bands, 295 irreducible k-points): 13 s on 4 vCPUs (AMD EPYC).", "Together these used 29 vCPU-minutes."]}}